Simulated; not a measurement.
{"series": "on hydroxylated monoclinic HfO₂(-111), with 2.3 terminal OH and 2.3 bridging OH per nm²: first HfL₄ binds at O–H and loses L as HL; and in this step the radical OH replaces the grafted group's L, which leaves as a radical", "what_changes": "the ligand L", "about": "These values are gathered from the members' own records, and the series may have further members that aren't given here. A pair of members is compared in the methods that have both. The methods disagree on it if two put it in opposite orders, each by more than any stated margin, and it's otherwise too close to tell if one is within that margin. Signs are counted likewise. A percentage is null where the mean size is within the margin. Agreement between methods doesn't show that they're right.", "quantities": [{"quantity": "the reaction energy, in eV", "methods_and_checks": ["Plane-wave PAW DFT on slabs in the DFT code, with no zero-point terms. A learned potential proposed the structures, r²SCAN+rVV10 converged them, and any other method is a single point on those. This sort of step hasn't been checked against measurements. Where 17 of our saddles' energies from the gas were set against experiments, mostly for small molecules on silicon and metals, r²SCAN+rVV10 was off by 0.38 eV on average (70% of their mean size), and too low in 16. On the same structures the error was 0.30 eV (55%) in rev-vdW-DF2, 0.28 eV (51%) in RPBE. RPBE has no dispersion term, so can put a state that dispersion binds, as it does a large adsorbed molecule, far too high. The methods' agreement is therefore also counted without it."], "members": [{"member": "Cl", "r²SCAN+rVV10": -0.82, "HSE06-D3(BJ)": -0.75, "rev-vdW-DF2": -0.95, "RPBE": -0.88, "ωB97M-V": -0.89}, {"member": "NEtMe", "note": "In RPBE another of its products lies lower.", "r²SCAN+rVV10": -2.06, "HSE06-D3(BJ)": -1.9, "rev-vdW-DF2": -2.11, "RPBE": -2.92, "ωB97M-V": -1.9}, {"member": "NMe₂", "r²SCAN+rVV10": -1.89, "HSE06-D3(BJ)": -1.74, "rev-vdW-DF2": -1.94, "RPBE": -2.57, "ωB97M-V": -1.74}], "agreement": {"margin": 0.03, "all methods but RPBE": {"on_each_member's_sign": {"agree": 3, "disagree": 0}, "on_each_pair's_order": {"agree": 3, "disagree": 0}}, "all methods": {"on_each_member's_sign": {"agree": 3, "disagree": 0}, "on_each_pair's_order": {"agree": 3, "disagree": 0}}, "HSE06-D3(BJ) against r²SCAN+rVV10": {"on_each_member's_sign": {"agree": 3, "disagree": 0}, "on_each_pair's_order": {"agree": 3, "disagree": 0}, "mean_difference": 0.127, "mean_absolute_difference_as_percent_of_the_mean_size": 8.0, "mean_absolute_difference_in_changes_between_members_as_percent_of_their_mean_size": 7.3}, "rev-vdW-DF2 against r²SCAN+rVV10": {"on_each_member's_sign": {"agree": 3, "disagree": 0}, "on_each_pair's_order": {"agree": 3, "disagree": 0}, "mean_difference": -0.0767, "mean_absolute_difference_as_percent_of_the_mean_size": 4.8, "mean_absolute_difference_in_changes_between_members_as_percent_of_their_mean_size": 6.5}, "ωB97M-V against r²SCAN+rVV10": {"on_each_member's_sign": {"agree": 3, "disagree": 0}, "on_each_pair's_order": {"agree": 3, "disagree": 0}, "mean_difference": 0.08, "mean_absolute_difference_as_percent_of_the_mean_size": 8.0, "mean_absolute_difference_in_changes_between_members_as_percent_of_their_mean_size": 18.5}, "RPBE against r²SCAN+rVV10": {"on_each_member's_sign": {"agree": 3, "disagree": 0}, "on_each_pair's_order": {"agree": 3, "disagree": 0}, "mean_difference": -0.533, "mean_absolute_difference_as_percent_of_the_mean_size": 33.5, "mean_absolute_difference_in_changes_between_members_as_percent_of_their_mean_size": 64.5}}}]}